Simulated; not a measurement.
{"formula": "LaYPtAu", "space_group": "Amm2", "property": "electric field gradients and quadrupole couplings", "method": {"name": "r²SCAN", "program": "dft", "known_error": "These runs use's own PAW data, which differ from the ground state's."}, "notes": ["The gradients are for atoms at rest. Vzz is the tensor's principal value of largest size. A coupling is the size of eQVzz/h, for the isotope's tabulated quadrupole moment Q (Stone, IAEA, INDC(NDS)-0833, 2021).", "Spin–orbit coupling is left out, which can move the gradients at and beside Pt and Au. In our tests it moved some heavy elements' by next to nothing, and Bi's in Bi₂Se₃ by over half.", "We haven't compared a gradient at Pt with measurement, so the known error doesn't cover it."], "caution": "Some of these results are doubtful; see the notes after them.", "structure": {"cell": {"a": 4.718, "b": 3.905, "c": 10.733}, "sites": [["La", "2a", 0, 0, 0], ["Y", "2b", 0.5, 0, 0.2748], ["Pt", "2a", 0, 0, 0.7286], ["Au", "2b", 0.5, 0, 0.5561]], "relaxed_in": "r²SCAN", "starting_structure": "a calculated one from the Alexandria database"}, "values": {"sites": {"La": {"Vzz_1e21_V_per_m2": -3.88, "asymmetry": 0.65, "isotope": "139La", "quadrupole_coupling_size_MHz": 19.3, "highest_NQR_line_MHz": 3.95}, "Y": {"Vzz_1e21_V_per_m2": 2.85, "asymmetry": 0.17}, "Pt": {"Vzz_1e21_V_per_m2": -26.6, "asymmetry": 0.55}, "Au": {"Vzz_1e21_V_per_m2": 20.2, "asymmetry": 0.19, "Vzz_axis": "along b", "isotope": "197Au", "quadrupole_coupling_size_MHz": 267, "highest_NQR_line_MHz": 134}}}, "ground_state": {"method": "r²SCAN", "program": "dft", "energy_above_hull_meV_per_atom": 37, "magnetic_order": "none"}, "notes_on_the_results": {"notes": ["By Löwdin's projections in the DFT code, Au's d orbitals hold 9.55 electrons, and dxy + dx²−y² − (dxz + dyz)/2 − dz² is −0.01, with z along the axis of Vzz. These counts move charge from anions to cations, so they compare only between sites with like neighbours, and to about 0.03 electron. A positive imbalance makes Vzz more positive, but uneven p orbitals, which aren't counted, often outweigh it.", "The gradient at Pt is what is left of large parts that cancel.", "The gradient at Au is less sure than the known error says. Those of linear gold(I) were 11 to 38% too small, and those of square-planar gold(III) up to 1.9 mm/s off, most of all where the measured one is near zero.", "At La, Y and Pt, a coarser mesh of k-points may change the gradient by up to a quarter, or by 0.04 × 10²¹ V/m² where it is small."]}, "run_times": {"this_property": ["r²SCAN single point with electric field gradients (4 atoms, 10,584 k-points): 1.7 min on 16 vCPUs (Intel Xeon).", "r²SCAN single point with electric field gradients on a coarser k-mesh as a check (4 atoms, 4,320 k-points): 78 s on 4 vCPUs (Intel Xeon).", "r²SCAN single point (4 atoms, 2,240 k-points): 53 s on 4 vCPUs (AMD EPYC).", "Together these used 36 vCPU-minutes."]}}